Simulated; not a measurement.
{"formula": "PdCu6Au", "space_group": "P-6m2", "property": "orbital make-up of the electronic states", "method": {"name": "r²SCAN, with Löwdin's projections of the states", "program": "our DFT code", "known_error": "In our tests on 61 crystals, our DFT code and VASP agreed within 0.05 eV on a centre and 1 point on a share nine times in ten, but another choice of orbitals often changes a share by 10 to 60% of itself, and typically moves a centre by 0.1 eV, or by 0.3 for an early metal's d and 0.7 for a metal's p."}, "notes": ["Our DFT code projects the states on free atoms' orbitals, made orthogonal by Löwdin's method, and our own script averages over energy, so counts and shares are approximate.", "A shell's centre is the mean energy of the middle 80% of its filled states, over all its element's atoms, and its marks are the means around their 10% and 90% points. Its count includes its share of the bonds, so a formally empty shell has one too.", "Energies are from the Fermi level, and states are counted down to −12 eV. A shell may have gaps between its marks, so its centre is a mean and needn't be a level. Weight in a distant band can pull a mark far out, and the centre too.", "Densities of states are of both spins, and are converged to about 5%, except beside narrow peaks and in dips. Those at the Fermi level are averaged over about 0.1 eV, so beside a steep edge they take in its tail.", "These states are calculated without spin–orbit coupling, which would split Au 5d."], "caution": "Some of these results are doubtful; see the notes after them.", "structure": {"cell": {"a": 5.242, "c": 4.269}, "sites": [["Pd", "1a", 0, 0, 0], ["Cu", "3j", 0.506, 0.494, 0], ["Cu", "3k", 0.8303, 0.1697, 0.5], ["Au", "1d", "1/3", "2/3", 0.5]], "relaxed_in": "r²SCAN", "starting_structure": "a calculated one from the Alexandria database"}, "values": {"filled_shells": {"Pd 4d": {"electrons_per_atom": 9.5, "centre_eV": -2.97, "lower_mark_eV": -4.9, "upper_mark_eV": -1.2}, "Cu 3d": {"electrons_per_atom": 9.8, "centre_eV": -2.65, "lower_mark_eV": -4.3, "upper_mark_eV": -1.5}, "Au 5d": {"electrons_per_atom": 9.7, "centre_eV": -5.24, "lower_mark_eV": -6.3, "upper_mark_eV": -2.2}}, "states_at_the_fermi_level_per_eV_per_atom": 0.27, "mean_states_per_eV_per_atom_in_ranges_from_the_fermi_level": {"−1.5 to 0 eV": 0.82, "−0.3 to 0 eV": 0.31, "0 to 0.3 eV": 0.25, "0 to 1.5 eV": 0.26}, "shares_at_the_fermi_level_percent": {"Cu 3d": 26, "Pd 4d": 9, "Au 5d": 3, "the rest": 63}, "states_at_the_fermi_level_per_eV_per_atom_of_its_element": {"Pd 4d": 0.18, "Cu 3d": 0.092, "Au 5d": 0.059}}, "ground_state": {"method": "r²SCAN", "program": "our DFT code", "energy_above_hull_meV_per_atom": 16, "magnetic_order": "none"}, "notes_on_the_results": {"notes": ["Within 1.5 eV of the Fermi level the density of states, per eV and atom and averaged over about 0.1 eV, is highest (2.96) at the lower end of that range. Within 1.5 eV of the Fermi level it is lowest (0.23) at the upper end of that range.", "The rest of the states lies in shells that aren't named, such as most elements' outer s, or in no orbital, as between the atoms. At the Fermi level it is so large that the named shells are a poor description. Most metals' empty p shells aren't projected on, so their neighbours' counts and shares take in part of that weight.", "The remaining notes are on the crystal's structure and ground state.", "The crystal lies 16 meV per atom above another structure of this formula, one from Alexandria in space group P4/mmm."]}, "run_times": {"this_property": ["Our DFT code, r²SCAN single point with density of states (8 atoms, 8×8×8 k-mesh, 15×15×15 k-mesh for the density of states): 2.2 min on 4 vCPUs (Intel Xeon)."]}}